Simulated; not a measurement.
{"formula": "V4CH3", "space_group": "R-3m", "property": "orbital make-up of the electronic states", "method": {"name": "r²SCAN, with Löwdin's projections of the states", "program": "our DFT code", "known_error": "In our tests on 61 crystals, our DFT code and VASP agreed within 0.05 eV on a centre and 1 point on a share nine times in ten, but another choice of orbitals often changes a share by 10 to 60% of itself, and typically moves a centre by 0.1 eV, or by 0.3 for an early metal's d and 0.7 for a metal's p."}, "notes": ["Our DFT code projects the states on free atoms' orbitals, made orthogonal by Löwdin's method, and our own script averages over energy, so counts and shares are approximate.", "A shell's centre is the mean energy of the middle 80% of its filled states, over all its element's atoms, and its marks are the means around their 10% and 90% points. Its count includes its share of the bonds, so a formally empty shell has one too.", "Energies are from the Fermi level, and states are counted down to −12 eV, or −17 for V 3d and C 2p. A shell may have gaps between its marks, so its centre is a mean and needn't be a level. Weight in a distant band can pull a mark far out, and the centre too.", "Densities of states are of both spins, and are converged to about 5%, except beside narrow peaks and in dips. Those at the Fermi level are averaged over about 0.1 eV, so beside a steep edge they take in its tail.", "The rest of the states lies in shells that aren't named, such as most elements' outer s, or in no orbital, as between the atoms. Most metals' empty p shells aren't projected on, so their neighbours' counts and shares take in part of that weight."], "caution": "The crystal's structure or ground state is in some doubt; see the notes after the results.", "values": {"filled_shells": {"V 3d": {"electrons_per_atom": 4.0, "centre_eV": -2.18, "lower_mark_eV": -6.3, "upper_mark_eV": -0.3}, "C 2p": {"electrons_per_atom": 3.3, "centre_eV": -4.63, "lower_mark_eV": -6.5, "upper_mark_eV": -3.2}, "H 1s": {"electrons_per_atom": 1.2, "centre_eV": -7.19, "lower_mark_eV": -8.7, "upper_mark_eV": -5.5}}, "states_at_the_fermi_level_per_eV_per_atom": 0.57, "mean_states_per_eV_per_atom_in_ranges_from_the_fermi_level": {"−1.5 to 0 eV": 0.63, "−0.3 to 0 eV": 0.68, "0 to 0.3 eV": 0.56, "0 to 1.5 eV": 0.64}, "shares_at_the_fermi_level_percent": {"V 3d": 91, "C 2p": 1, "the rest": 7}, "states_at_the_fermi_level_per_eV_per_atom_of_its_element": {"V 3d": 1.04, "C 2p": 0.067, "H 1s": 0.004}}, "structure": {"cell": {"a": 2.86, "c": 27.151}, "sites": [["V", "6c", 0, 0, 0.1265], ["V", "6c", 0, 0, 0.3748], ["C", "3a", 0, 0, 0], ["H", "3b", 0, 0, 0.5], ["H", "6c", 0, 0, 0.247]], "relaxed_in": "r²SCAN", "starting_structure": "a calculated one, made by putting other elements into a structure from the Materials Project or the Crystallography Open Database and relaxing it with the learned potential PET-OMat"}, "ground_state": {"method": "r²SCAN", "program": "our DFT code", "energy_above_hull_meV_per_atom": 67, "magnetic_order": "ferromagnetic", "kind_of_order_is_decided_in_this_method": false}, "notes_on_the_results": {"notes": ["Within 1.5 eV of the Fermi level the density of states, per eV and atom and averaged over about 0.1 eV, is highest (0.83) at −0.35 eV. Within 1.5 eV of the Fermi level it is lowest (0.42) at the lower end of that range.", "The remaining notes are on the crystal's structure and ground state.", "Another structure of this formula, one from Alexandria in space group P2/c, lies 8 meV per atom below the crystal.", "The magnetic order is undecided, since the lowest states are too close to rank with confidence. DFT often gives a metal weak moments that the real one lacks, so this one's may not be real."]}, "run_times": {"this_property": ["Our DFT code, r²SCAN single point with density of states, 2 runs (8 atoms, 26×26×26 k-mesh for the density of states, spin-polarised): 74 s (14×14×14 k-mesh) and 3.6 min (22×22×22 k-mesh) on 16 vCPUs (Intel Xeon)."]}}